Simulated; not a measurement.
{"material": "amorphous Zr₇₆La₂₄ oxide", "nominal_atomic_percent": {"La": 8.33, "O": 65.28, "Zr": 26.39}, "how_its_cells_were_made": "The learned potential PET-MAD-S 1.6 cooled 6 melts of about 98 atoms (starting temperature 4000 to 4400 K) at 89 to 97 K/ps, with its pressure corrected to DFT's, to 45% of their starting temperature, and then to 300 K in a few ps. VASP, in r²SCAN+rVV10 without spin, then relaxed each glass's atoms and volume at 0 K. Springs kept the hot anions from pairing. So fast a quench leaves more disorder than a real glass has, and the composition may really crystallise or unmix.", "cell": "Number 6 of 6. One cell's values scatter about the glass's.", "atoms_in_the_cell": {"La": 8, "O": 64, "Zr": 26}, "structure": {"method": "A learned potential's quench, last relaxed in r²SCAN+rVV10 by our DFT code.", "cubic_cell_side_angstrom": 10.965, "positions_angstrom": {"La": [[9.03, 3.47, 6.14], [0.85, 9.04, 8.57], [4.34, 3.39, 7.19], [4.28, 10.34, 7.79], [7.81, 7.86, 6.4], [10.26, 2.94, 9.98], [3.98, 6.9, 6.89], [1.37, 1.77, 7.14]], "O": [[6.66, 6.42, 2.3], [3.37, 4.75, 2.96], [1.94, 3.26, 9.67], [5.87, 10.87, 9.65], [10.07, 7.17, 7.85], [7.56, 9.84, 0.43], [4.02, 7.16, 2.28], [2.14, 10.25, 6.75], [10.69, 1.4, 1.11], [5.66, 7.22, 4.95], [1.58, 7.56, 6.83], [5.56, 1.27, 7.08], [10.42, 5.49, 5.69], [8.94, 4.96, 10.29], [10.59, 8.32, 10.55], [8.36, 9.41, 8.4], [2.93, 8.79, 9.44], [1.64, 9.54, 1.09], [0.66, 10.49, 3.62], [7.62, 6.79, 8.72], [7.62, 5.51, 5.95], [6.37, 4.99, 0.13], [3.69, 6.28, 10.75], [0.44, 4.14, 0.75], [7.44, 2.43, 4.81], [8.54, 3.18, 1.33], [3.26, 1.36, 8.53], [0.51, 7.65, 3.61], [7.97, 1.18, 7.2], [7.9, 7.39, 0.12], [3.74, 0.77, 0.69], [3.63, 3.88, 0.57], [3.03, 2.43, 5.46], [1.62, 6.82, 1.23], [2.99, 7.6, 4.67], [8.25, 10.42, 5.37], [2.54, 5.02, 7.12], [8.48, 7.58, 4.03], [10.55, 9.52, 6.07], [0.64, 5.89, 9.44], [5.38, 1.44, 3.71], [5.38, 9.92, 5.47], [6.71, 1.25, 1.16], [8.39, 0.73, 2.94], [2.27, 2.03, 2.75], [5.27, 8.65, 10.96], [5.7, 8.4, 7.96], [3.99, 9.67, 1.95], [6.32, 9.41, 2.71], [5.01, 4.3, 5.13], [5.26, 5.36, 8.01], [7.8, 3.45, 8.34], [5.42, 2.9, 9.46], [9.52, 9.55, 2.03], [3.03, 10.1, 4.14], [0.66, 4.92, 3.3], [10.95, 0.38, 8.53], [9.62, 6.65, 1.77], [10.24, 2.34, 3.83], [5.84, 3.98, 2.66], [10.85, 3.68, 7.7], [10.34, 1.24, 6.02], [8.41, 4.75, 3.42], [8.57, 1.23, 10.02]], "Zr": [[4.8, 5.42, 1.41], [6.87, 8.65, 9.63], [7.23, 2.48, 2.79], [5.58, 10.56, 0.91], [7.83, 8.26, 2.05], [2.4, 10.93, 2.4], [0.64, 5.68, 7.33], [3.99, 2.95, 3.83], [1.45, 9.11, 5.22], [1.96, 5.02, 10.74], [6.91, 1.55, 8.89], [9.93, 6.13, 3.88], [6.5, 5.47, 4.33], [6.81, 4.96, 9.14], [0.45, 2.95, 2.42], [0.09, 8.33, 1.56], [6.56, 0.65, 5.42], [8.13, 5.17, 1.26], [9.89, 0.3, 4.26], [3.31, 8.22, 0.39], [4.67, 8.81, 3.85], [9.43, 10.8, 7.32], [2.2, 6.35, 3.18], [3.65, 2.25, 10.32], [9.54, 6.81, 9.71], [8.8, 0.47, 0.96]]}}, "density": {"method": "The volume that VASP's r²SCAN+rVV10 gave after the learned potential's quench.", "known_error": "It was 4% from the measured density (root mean square) in 45 oxide glasses and dense films.", "g_per_cm3": 5.68}, "thermal_conductivity": {"method": "Calculated by the harmonic theory of Allen and Feldman, in r²SCAN+rVV10 without spin, by our plane-wave PAW DFT code. That relaxed the cell's atoms again at its volume, to 0.003 eV/Å, and found its force constants by perturbation theory, at 500 eV and Γ. They were interpolated to 4×4×4 wavevectors, with the long-ranged forces of the Born charges. A mode's diffusivity sums its couplings to the others by the heat flux, and we gave that sum's delta function a Gaussian's standard deviation of 1.1 meV, which is four spacings of the lower half of the modes. The modes have Bose–Einstein statistics, and the structure is frozen at every temperature. Anharmonicity, the long free paths of sound waves, any electrons' heat and a film's interfaces are left out.", "known_error": "It usually reads low, and it failed its check on films. For about 55 bulk oxide glasses at room temperature, it gave a median 0.8 of the measured value, and 0.65 to 1.1 for eight in ten. About a quarter of those were measured as diffusivities, which we multiplied by our own heat capacities. For 19 oxide and nitride films the median was 0.8 too, but that range was 0.5 to 1.6, and it predicted the changes between one laboratory's films no better than assuming none. In–Zn and In–Ga–Zn oxides read 0.45 to 0.75, and no oxide of Hf or Zr could be checked. Other temperatures are nearly unchecked, and the cold values can be much lower still, as Si₃N₄'s was at 100 K.", "at_300_k_w_per_m_k": 0.943, "along_x_y_and_z_at_300_k_w_per_m_k": [1.05, 0.886, 0.899], "by_temperature_w_per_m_k": {"100 K": 0.464, "150 K": 0.653, "200 K": 0.787, "250 K": 0.879, "300 K": 0.943, "400 K": 1.02, "500 K": 1.06, "600 K": 1.09}}, "dielectric_response": {"method": "Perturbation theory in r²SCAN+rVV10 by our DFT code, on a shifted 2×2×2 mesh, with the ions' part from the harmonic modes at Γ. One soft mode can dominate that part in a cell.", "known_error": "These weren't themselves checked against measurements. In 356 oxide cells both constants were a median 2% above those of a method in VASP, whose static constant erred by about 25% against measured oxides. That one was 1.6 to 1.8 times too high for five of nine films with much La or Zr, and only 0.4 to 0.6 of the four highest measured constants, those of Nb₂O₅, SrTa₂O₆, LaLuO₃ and a bismuth borate.", "electronic_dielectric_constant": 4.57, "static_dielectric_constant": 24.8, "mean_born_charges_e": {"La": 4.29, "O": -2.6, "Zr": 5.09}}, "run_times": ["r²SCAN+rVV10 relaxation, perturbation theory with a field and Allen–Feldman sums in our DFT code (98 atoms): 616 s on 16 vCPUs (AMD EPYC)."]}